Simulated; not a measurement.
{"formula": "SrMoO4", "space_group": "Cmcm", "property": "spin–orbit splittings at the band edges", "method": {"name": "r²SCAN with spin–orbit coupling", "program": "dft", "known_error": "In our tests on 11 semiconductors with no atom heavier than tellurium, r²SCAN's split-off energies were typically 5% under the measured ones (in Carrier and Wei, arXiv:cond-mat/0403409), while its gaps are usually too narrow, and its spin splittings have had only one test against measurement (Sakano et al., arXiv:1205.3005)."}, "notes": ["The bands, and so the gap, were made self-consistent with spin–orbit coupling, with no atom moved.", "The crystal has an inversion, which with time reversal keeps every level twofold, so no band's spins are split.", "Coordinates of k are in the reciprocal axes of the conventional cell.", "The remaining notes are on the crystal's structure and ground state.", "In a wide-gap oxide of Ti, V, Nb, Ta, Mo or W, the gap in r²SCAN is typically 0 to 15% below the measured edge of absorption, by our tests."], "structure": {"cell": {"a": 7.632, "b": 6.79, "c": 7.669}, "sites": [["Sr", "4c", 0, 0.1236, 0.25], ["Mo", "4c", 0, 0.6313, 0.25], ["O", "8f", 0, 0.2106, 0.5669], ["O", "8g", 0.1847, 0.474, 0.25]], "relaxed_in": "r²SCAN", "starting_structure": "a calculated one from the Open Quantum Materials Database"}, "values": {"r²SCAN_gap_without_the_coupling_eV": 4.38, "r²SCAN_gap_with_the_coupling_eV": 4.38, "valence_top_at": "zone-boundary point k = (1, 0, 0)", "conduction_bottom_at": "zone-boundary point k = (1, 0, 0)", "valence_spin_splitting_meV": 0, "valence_spin_splitting_coefficient_α_eV_Å": 0, "conduction_spin_splitting_meV": 0, "conduction_spin_splitting_coefficient_α_eV_Å": 0}, "ground_state": {"method": "r²SCAN", "program": "dft", "energy_above_hull_meV_per_atom": 64, "magnetic_order": "none"}, "notes_on_the_results": {"notes": ["Without the coupling, neither edge is a threefold level that lies clear of the other bands, so no split-off energy is given.", "The remaining notes are on the crystal's structure and ground state.", "The crystal lies 64 meV per atom above another structure of this formula, one from the Materials Project in space group I4_1/a."]}, "run_times": {"this_property": ["r²SCAN+SOC single point with band energies (12 atoms, 63 k-points, with a search for the band edges over many further k-points): 11 s on 16 vCPUs (AMD EPYC)."]}}